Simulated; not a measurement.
{"formula": "CaRh6In5", "space_group": "Cmmm", "property": "optical response and colour of a metal", "method": {"name": "r²SCAN", "program": "dft", "known_error": "In our tests on 21 metals, its reflectance near 633 nm missed the measured one by 4 percentage points in the median, but by 19 to 28 in copper, TiN and AuAl₂, and in an earlier test by 38 in VN."}, "notes": ["The spectrum is that of independent particles, without local fields or spin–orbit coupling. The free electrons' damping isn't calculated, but taken as 0.1 eV. The transitions between bands are smeared by 0.1 eV, and their lifetimes, which would smooth peaks and dips, are left out.", "A reflectance is a flat surface's at normal incidence, and the colour is that of its mirror reflection in daylight. They and ε are means over polarisations. The film is free-standing and has that mean ε, and the sunlight is AM1.5G. The sphere is far smaller than the wavelength, and a value for a range is a mean over photon energy.", "The lowest plasmon is taken as the first energy at which ε₁ rises through zero with an ε₂ under 2, or under 5 if that zero is sharp. The strongest peak of energy loss can lie far higher. Over 8 eV ε₁ often grazes zero, so the plasmon can be many eV wide, and another zero could have counted. Its energy hasn't been tested against measurement."], "values": {"unscreened_plasma_energy_of_free_electrons_eV": 3.91, "least_unscreened_plasma_energy_over_polarisations_eV": 3.56, "polarisation_of_plasmon_and_onset": "along a", "lowest_plasmon_eV": 12.64, "interband_onset_eV": null, "reflectance_percent": {"450 nm": 47, "550 nm": 51, "633 nm": 52, "650 nm": 52}, "permittivity_at_633_nm": {"ε1": 1.4, "ε2": 19}, "interband_ε2": {"0.5 eV": 29, "0.75 eV": 33, "1 eV": 29, "1.25 eV": 24, "1.5 eV": 21, "2 eV": 19, "3 eV": 10, "5 eV": 8.2}, "colour_CIELAB": {"L*": 77, "a*": 0, "b*": 4, "C*": 4}, "sunlight_absorbed_by_an_opaque_piece_percent": 46, "daylight_through_a_10_nm_film_percent": 27, "width_of_hyperbolic_range_eV": 0.0, "absorption_of_a_small_sphere_in_water_um2_per_um3": {"400 to 700 nm": 18, "700 to 1350 nm": 6.0}, "mean_interband_ε2_from_800_to_2500_nm": 28}, "structure": {"cell": {"a": 4.558, "b": 13.684, "c": 6.466}, "sites": [["Ca", "2a", 0, 0, 0], ["Rh", "4l", 0, 0.5, 0.2639], ["Rh", "8n", 0, 0.172, 0.2551], ["In", "2d", 0, 0, 0.5], ["In", "4i", 0, 0.3364, 0], ["In", "4j", 0, 0.3345, 0.5]], "relaxed_in": "r²SCAN", "starting_structure": "a calculated one from the Alexandria database"}, "ground_state": {"method": "r²SCAN", "program": "dft", "energy_above_hull_meV_per_atom": 0, "magnetic_order": "none"}, "notes_on_the_results": {"notes": ["The free electrons' plasma energy is 3.91 eV (4.2 along a, 3.9 along b and 3.6 along c). The plasmon is given for light polarised along a, where the crystal conducts best. That polarisation's ε₁ first rises through zero at 1.34 eV, but with an ε₂ of 22 that is too damped to count as a plasmon. The lowest zero that is sharp, or has little loss, is the plasmon at 12.64 eV.", "Up to 8 eV, the mean ε₂ of the transitions between bands has local peaks of 33 at 0.7 eV, 9.2 at 5.2 eV and 8.3 at 7.0 eV. For light polarised along a, the ε₂ of the transitions between bands is already over 1 at 0.3 eV, the lowest energy that is looked at, so no onset is given. A clear window, in which it stays under 1 just above the plasmon, is looked for only where the plasmon lies under 5 eV.", "The absorption of a small sphere of it in water has no strong, clear peak between 0.5 and 5 eV, but rises to 40 μm² per μm³ by 5 eV. The sphere's plasmon needs ε₁ near −3.5 and a small ε₂.", "From 2.95 eV to 3.67 eV, ε₁ is negative for one polarisation and positive for another, and that is the widest of several such stretches. But to count as hyperbolic it has to be larger in size than ε₂ in both, and no such range is 0.05 eV wide. Within that stretch it comes nearest at 3.45 eV, where ε is −1.0 + 8.7i along a, 0.05 + 8.5i along b and 0.95 + 8.2i along c."]}, "run_times": {"this_property": ["r²SCAN single point with independent-particle optics (12 atoms, 320 k-points, 80-point k-mesh for the optics, 187 bands, k·p interpolation between the k-points): 2.8 min on 4 vCPUs (AMD EPYC)."]}}